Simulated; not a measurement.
{"formula": "Rb2PtAs2S6", "space_group": "P-3", "property": "band gap", "method": {"name": "HSE06, without phonons or spin–orbit coupling, but for the values that name the coupling", "program": "dft", "known_error": "In our tests on nine compounds of Pd, Pt or Ir without moments, none an oxide, fluoride or chloride, HSE06 missed the measured gap by 0.3 eV on average, either way."}, "notes": ["HSE06's band edges were sought on its k-mesh, at points where the ground state's bands lie at or near their edges, and where its own levels pointed to a narrower gap. So a place that symmetry doesn't fix is usually taken from those bands, and is only rough.", "The change that spin–orbit coupling makes to the gap is from HSE06 made self-consistent with it.", "Coordinates of k are in the reciprocal axes of the conventional cell."], "structure": {"cell": {"a": 6.533, "c": 7.361}, "sites": [["Rb", "2d", "1/3", "2/3", 0.4124], ["Pt", "1a", 0, 0, 0], ["As", "2d", "1/3", "2/3", 0.9556], ["S", "6g", 0.1164, 0.3273, 0.7978]], "relaxed_in": "r²SCAN+rVV10", "starting_structure": "a calculated one, made by putting other elements into a structure from the Materials Project or the Crystallography Open Database and relaxing it with the learned potential PET-OMat"}, "values": {"band_gap_eV": 1.63, "gap_type": "indirect", "valence_top_at": "A", "conduction_bottom_at": "M", "least_direct_gap_eV": 2.16, "least_direct_gap_at": "near k = (0.34, 0, 0.36)", "band_gap_with_spin_orbit_eV": 1.67, "least_direct_gap_with_spin_orbit_eV": 2.2}, "ground_state": {"method": "r²SCAN+rVV10", "program": "dft", "energy_above_hull_meV_per_atom": 8, "band_gap_eV": 0.97, "band_gap_with_spin_orbit_eV": 1.01, "magnetic_order": "none"}, "run_times": {"this_property": ["HSE06 single point with band energies, 2 runs (11 atoms, bands at 2 k-points): 14 s (4×4×4 k-mesh) and 38 s (18 k-points) on 16 vCPUs.", "HSE06+SOC single point with band energies (11 atoms, 18 k-points, bands at 2 k-points): 3.3 min on 16 vCPUs (Intel Xeon).", "Together these used 67 vCPU-minutes."]}}